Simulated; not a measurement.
{"formula": "KCaBO3", "space_group": "P6_3/mmc", "property": "spin–orbit splittings at the band edges", "method": {"name": "r²SCAN with spin–orbit coupling", "program": "dft", "known_error": "In our tests on 11 semiconductors with no atom heavier than tellurium, r²SCAN's split-off energies were typically 5% under the measured ones (in Carrier and Wei, arXiv:cond-mat/0403409), while its gaps are usually too narrow, and its spin splittings have had only one test against measurement (Sakano et al., arXiv:1205.3005)."}, "notes": ["The bands, and so the gap, were made self-consistent with spin–orbit coupling, with no atom moved.", "The crystal has an inversion, which with time reversal keeps every level twofold, so no band's spins are split.", "The remaining notes are on the crystal's structure and ground state.", "The gap in r²SCAN is typically 20 to 30% too narrow, by our tests."], "values": {"r²SCAN_gap_without_the_coupling_eV": 4.09, "r²SCAN_gap_with_the_coupling_eV": 4.09, "valence_top_at": "Γ", "conduction_bottom_at": "Γ", "valence_spin_splitting_meV": 0, "valence_spin_splitting_coefficient_α_eV_Å": 0, "conduction_spin_splitting_meV": 0, "conduction_spin_splitting_coefficient_α_eV_Å": 0}, "structure": {"cell": {"a": 5.476, "c": 6.213}, "sites": [["K", "2c", "1/3", "2/3", 0.25], ["Ca", "2a", 0, 0, 0], ["B", "2d", "1/3", "2/3", 0.75], ["O", "6h", 0.8129, 0.6258, 0.25]], "relaxed_in": "r²SCAN", "starting_structure": "a calculated one from the Alexandria database"}, "ground_state": {"method": "r²SCAN", "program": "dft", "energy_above_hull_meV_per_atom": 0, "magnetic_order": "none"}, "notes_on_the_results": {"notes": ["Without the coupling, neither edge is a threefold level that lies clear of the other bands, so no split-off energy is given."]}, "run_times": {"this_property": ["r²SCAN+SOC single point with band energies (12 atoms, 100 k-points, with a search for the band edges over many further k-points): 13 s on 16 vCPUs (Intel Xeon)."]}}